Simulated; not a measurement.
{"formula": "PbBrF", "space_group": "P4/nmm", "property": "band gap", "method": {"name": "HSE06, without phonons or spin–orbit coupling, but for the values that name the coupling", "program": "dft", "known_error": "In our tests on ten halides of Tl or Pb, HSE06 without spin–orbit coupling missed the measured gap by 0.3 eV on average, either way."}, "notes": ["The change that spin–orbit coupling makes to the gap is from HSE06 made self-consistent with it.", "In our tests on five halides of Tl or Pb, HSE06's gap with the coupling was 0.4 to 1.0 eV narrower than the measured one."], "structure": {"origin_choice": 2, "cell": {"a": 4.177, "c": 7.746}, "sites": [["Pb", "2c", 0.25, 0.25, 0.1886], ["Br", "2c", 0.25, 0.25, 0.6535], ["F", "2a", 0.75, 0.25, 0]], "relaxed_in": "r²SCAN", "starting_structure": "a measured one from the Crystallography Open Database"}, "values": {"band_gap_eV": 3.52, "gap_type": "direct", "valence_top_at": "Z", "conduction_bottom_at": "Z", "least_direct_gap_eV": 3.52, "band_gap_with_spin_orbit_eV": 3.19, "least_direct_gap_with_spin_orbit_eV": 3.19}, "ground_state": {"method": "r²SCAN", "program": "dft", "energy_above_hull_meV_per_atom": 0, "band_gap_eV": 2.97, "band_gap_with_spin_orbit_eV": 2.64, "magnetic_order": "none"}, "run_times": {"this_property": ["HSE06 single point with band energies (6 atoms, 64 k-points, bands at 3 k-points): 10 s on 16 vCPUs (AMD EPYC).", "HSE06 single point (6 atoms, 32 k-points): 5 s on 16 vCPUs (AMD EPYC).", "HSE06+SOC single point (6 atoms, 32 k-points): 15 s on 16 vCPUs (AMD EPYC).", "Together these used 8.0 vCPU-minutes."]}}